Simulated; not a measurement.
{"formula": "BaSrZn", "space_group": "P4/mmm", "property": "magnetic ground state among collinear orders", "method": {"name": "r²SCAN", "program": "dft", "known_error": "On metals with no moment on V to Ni or in an f shell in our tests, it told rightly whether a magnet has a net moment or is an antiferromagnet in 4 of 7, gave moments to 7 of 18 that have no magnetic order, and made weak magnets' moments several times too large. Its competing phases and elements may have used any of our builds. Put on one zero, their energies agreed within 0.13 meV per atom in nine of ten, but about one magnetic run in fifty ended in another state."}, "notes": ["The moments are spins alone, and a site's is that within a sphere whose radius is about 0.4 of its atom's shortest bond.", "A label such as Zn2 counts that element's sites, in the structure's order."], "caution": "Some of these results are doubtful; see the notes after them.", "values": {"magnetic_order": "antiferromagnetic", "kind_of_order_is_decided_in_this_method": true, "net_moment_μB_per_formula_unit": 0.0, "site_moments_μB": {"Zn2": [0.1, -0.1]}, "list_of_orders": [{"order": "the ground state's order", "energy_meV_per_magnetic_atom": -18.4}, {"order": "no moments", "energy_meV_per_magnetic_atom": 0}]}, "structure": {"cell": {"a": 4.053, "c": 14.873}, "sites": [["Ba", "2g", 0, 0, 0.3698], ["Sr", "2h", 0.5, 0.5, 0.1246], ["Zn", "1a", 0, 0, 0], ["Zn", "1d", 0.5, 0.5, 0.5]], "relaxed_in": "r²SCAN", "starting_structure": "a calculated one from the Open Quantum Materials Database"}, "ground_state": {"method": "r²SCAN", "program": "dft", "energy_above_hull_meV_per_atom": 7}, "notes_on_the_results": {"notes": ["By their coarse meshes of k-points, the list's energies can be several meV off.", "Spins are parallel out to 14.61 Å, and opposed in all of the Zn2–Zn2 pairs at 14.87 Å and in all at 15.41 Å. The spins form alternating (001) layers, 14.9 Å apart. Only some starts reach its moments, and DFT often gives such a metal moments that the real one lacks, so this one's may not be real.", "This is the lowest state found from seven collinear starts. The list's distances and energies, per magnetic atom, are from rougher runs with fewer k-points, on the structure relaxed from parallel spins. With the two compared states relaxed and with the full k-points, this state lies 20 meV per magnetic atom below the state without moments. The atoms that count as magnetic here are half of the Zn."]}}